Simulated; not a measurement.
{"film": "amorphous Si₃N₄", "guest": "Ba", "charge": "0", "method": "Plane-wave PAW DFT in our DFT code, at Γ, in fixed periodic cells with one added atom of the guest. Many starts were proposed by a learned potential, and r²SCAN found every structure here, with a cutoff of 330 eV, coarse grids and a held total spin. Energies are single points at those structures, with a free spin and the program's search for lower electronic states, in r²SCAN, r²SCAN+rVV10 and PBEsol at 570 eV, and in HSE06 and DD-PBE0 at 510 eV. (The cutoffs are smooth, and the program's warnings quote their upper ends, 10% higher.) Another method may prefer another site, spin or path than r²SCAN's. DD-PBE0 is PBE0 with 1/ε∞ of exact exchange, here 0.24. A full shell with a wide gap was tested for a magnetic state only in r²SCAN. There is no spin–orbit coupling, and no thermal or zero-point term. A cell's highest filled and lowest empty Kohn–Sham levels are given where they lie at the guest, shifted for its images, which can put them outside the gap.", "cells": "The film is modelled by 6 periodic cells, with no surface, which were chosen from 32 for a low energy, a wide gap and few dangling bonds. First learned NEP potentials quenched them from the melt at a median rate of about 20 K/ps and a chosen density, with springs against gas molecules, and the learned PET-MAD-S 1.6 annealed those. r²SCAN, in an earlier build of our DFT code, then aged each by keeping whichever of over 100 local disturbances lowered it, and r²SCAN+rVV10 relaxed it to zero stress. This record uses 4 of them.", "check_against_measurements": "This film and charge haven't been checked. In the method's main check, which it missed, singly charged ions' barriers in SiO₂ and As₂Se₃ were about a quarter too low. Six looser comparisons were from 56% too low to 31% too high, and four disputed or doubtful measurements were missed by factors of 2 to 9.", "known_errors": "Cells' barriers scatter by a median 21% of their mean. A missed chain leaves a barrier too high, and a missed site too low. Searched twice as hard from another seed, 11 barriers under 2.8 eV moved by a mean of 7% (37% at worst). Higher ones are usually too high: 11 moved by a mean of 12% (39% at worst), mostly downwards. The RPA, at r²SCAN's structures, differed from 113 full shells' barriers by a mean of 4%, and VASP's r²SCAN from 14 barriers by 1%. In cells four times as large, 9 barriers at charge +1 moved by a mean of 1.4%, and 3 other saddles weren't found again. Real films have rarer and deeper traps, and other defects, than a few small cells do.", "film_alone": {"atoms_in_a_cell": {"N": 64, "Si": 48}, "density_g_per_cm3": 3.08, "r²SCAN_permittivity_at_Γ_as_a_median_of_three_cells": {"static": 8.44, "optical": 4.11}, "gap_at_Γ_eV": {"r²SCAN": 3.44, "r²SCAN+rVV10": 3.4, "PBEsol": 2.91, "HSE06": 4.31, "DD-PBE0": 4.98}, "flaws_summed_over_these_cells": {"N with 4 bonds": 14, "N with 2 bonds": 8, "Si with 5 bonds": 6}}, "definitions": "A cell's barrier is the highest top on the lowest chain of hops found that takes the guest from its lowest site to a site at least 10 Å away, and counts from the lowest site. The search, in r²SCAN, pulled the guest from the low sites in many directions, ran elastic bands between some of them, converged the saddles that mattered, and relaxed to both sides of each. The other methods were run only at the first site and r²SCAN's one or two highest tops, so they can miss their own highest. It's that atom's own barrier, with no field and no other defect. The charge is the whole cell's, and the barrier has no correction for its images. The film's strain energy is that of its atoms as they stand, with the guest taken away, over the untouched film. Its lasting change compares the last site with the first, each emptied and relaxed. Two of the film's atoms count as bonded up to 0.33 Å over their covalent radii's sum, unless both are Si, Ge, B or P and they share two or more N, O or C neighbours. A bond is listed as broken or made only if their distance also changes by over 0.5 Å, and a metal's contacts with metals, Si or Ge aren't listed.", "this_charge's_mean_energy_over_the_stablest_at_mid-gap_eV": {"r²SCAN": 0.0, "HSE06": 0.0}, "mean_barrier_eV": {"r²SCAN": 7.9, "r²SCAN+rVV10": 7.91, "PBEsol": 7.19, "HSE06": 7.75, "DD-PBE0": 7.76}, "methods_spread_percent_of_r²SCAN's": 9, "methods_agree_on_the_cells'_order": false, "rates": {"about": "log₁₀ of the rate a second of such a move, from each method's mean barrier, with an assumed prefactor of 10¹³ a second, no field, and the film and the charge unchanged. An error of 0.2 eV is 1.5 powers of ten at 400 °C.", "100 °C": {"r²SCAN": -93.7, "r²SCAN+rVV10": -93.8, "PBEsol": -84.1, "HSE06": -91.7, "DD-PBE0": -91.8, "r²SCAN's_slowest_and_fastest_cells": [-112.5, -75.1]}, "400 °C": {"r²SCAN": -46.1, "r²SCAN+rVV10": -46.2, "PBEsol": -40.8, "HSE06": -45.0, "DD-PBE0": -45.1, "r²SCAN's_slowest_and_fastest_cells": [-56.6, -35.8]}}, "by_cell": {"cell 1": {"search": "9 paths that a learned potential proposed, 474 pulls (129 of them drawing together atoms of the film that had lost a bond) and 14 bands met 116 sites and 46 converged saddles, in 15,845 force calls, of which the last 7,365 gained little or nothing.", "barrier_eV": {"r²SCAN": 6.52, "r²SCAN+rVV10": 6.61, "PBEsol": 5.79, "HSE06": 6.22, "DD-PBE0": 6.25}, "r²SCAN": {"lowest_site": {"film's_bonds_changed": {"broken": {"Si–N": 4}, "made": {"Si–N": 3}}, "neighbours_Å": "N 2.65, N 2.79, N 2.82, N 2.91, N 2.93, N 2.98, N 3.11, N 3.11, N 3.16, N 3.23, N 3.32", "guest's_Bader_charge_e": 1.52, "cell's_moment_μB": 0, "film's_strain_energy_eV": 3.98, "atoms_within_3.6_Å_of_the_guest_xyz": "N -1.09 1.89 -1.51; N 1.21 2.07 1.43; N 2.09 1.51 -1.14; N -1.17 -2.42 -1.11; N 1.28 -0.39 2.60; N 0.26 -2.61 1.42; N 2.65 -1.57 0.45; N -1.36 2.65 0.89; N -3.05 -0.37 -0.71; Si -2.56 1.05 -1.60; N 0.25 0.52 -3.17; Si 1.77 -1.93 1.95; Si -0.38 2.48 2.17; N -2.40 -1.76 1.47; Si -2.65 -2.02 -0.23; Si 1.81 2.84 0.01; Si -0.04 -3.41 -0.09; Si -0.95 3.33 -0.58; Si 2.13 1.14 2.55; Si 1.81 1.09 -2.83"}, "highest_top": {"distance_from_the_lowest_site_Å": 8.3, "film's_bonds_changed_since_then": {"broken": {"Si–N": 5}, "made": {"Si–N": 7, "Si–Si": 1}}, "neighbours_Å": "N 2.33, N 2.39, N 2.52, N 2.57, Si 2.69, N 2.78, Si 2.79, N 2.89, N 2.96", "guest's_Bader_charge_e": 1.34, "cell's_moment_μB": 0, "film's_strain_energy_eV": 7.02, "atoms_within_3.6_Å_of_the_guest_xyz": "N -0.29 -0.56 -2.24; N -1.01 1.88 1.09; N -1.51 -1.22 1.60; N 2.51 -0.55 -0.04; Si 2.26 0.98 -1.09; N 1.32 2.40 -0.48; Si -1.33 -2.44 0.24; Si -2.09 0.81 1.68; N 0.33 -2.87 -0.17; Si 1.93 -2.21 0.39; N -2.32 -1.59 -0.94; Si 0.26 2.93 0.91; Si -1.82 -1.12 -2.55; Si 0.47 0.33 -3.33; N 2.04 0.74 -2.78; N -3.43 0.49 0.69"}, "hops": [{"top_eV": 5.5, "neighbours_at_the_top_Å": "N 2.39, N 2.43, N 2.61, Si 2.88, N 3.00", "next_site_eV": 3.88, "neighbours_there_Å": "N 2.50, N 2.51, N 2.64, N 2.66, Si 2.71, N 2.83, N 2.87, N 3.13, N 3.21, N 3.30", "guest_moves_Å": 5.2, "film's_largest_move_Å": 1.9, "lesser_sites_passed": 1}, {"top_eV": 4.24, "neighbours_at_the_top_Å": "N 2.39, N 2.40, N 2.60, N 2.70, N 3.42", "next_site_eV": 3.36, "neighbours_there_Å": "N 2.43, N 2.45, N 2.47, N 2.67, N 2.95, N 3.06, N 3.24", "guest_moves_Å": 2.0, "film's_largest_move_Å": 1.7, "lesser_sites_passed": 1}, {"top_eV": 3.53, "neighbours_at_the_top_Å": "N 2.43, N 2.45, N 2.48, N 2.67, N 2.97, N 3.05, N 3.21", "next_site_eV": 3.19, "neighbours_there_Å": "N 2.43, N 2.45, N 2.47, N 2.66, N 2.99, N 3.12, N 3.16, N 3.35", "guest_moves_Å": 0.1, "film's_largest_move_Å": 0.8}, {"top_eV": 3.83, "neighbours_at_the_top_Å": "N 2.43, N 2.51, N 2.54, N 2.71, N 2.88, N 2.90, N 2.94, N 2.94, N 3.45", "next_site_eV": 2.74, "neighbours_there_Å": "N 2.58, N 2.59, N 2.62, N 2.74, N 2.81, N 2.85, N 2.94, N 2.97, N 3.02", "guest_moves_Å": 1.8, "film's_largest_move_Å": 1.2}, {"top_eV": 3.76, "neighbours_at_the_top_Å": "N 2.57, N 2.61, N 2.62, N 2.79, N 2.82, N 2.83, N 2.86, N 3.04, N 3.10", "next_site_eV": 2.94, "neighbours_there_Å": "N 2.55, N 2.57, N 2.63, N 2.79, N 2.84, N 2.85, N 2.88, N 3.03, N 3.07", "guest_moves_Å": 0.1, "film's_largest_move_Å": 0.9, "lesser_sites_passed": 1}, {"top_eV": 6.52, "neighbours_at_the_top_Å": "N 2.33, N 2.39, N 2.52, N 2.57, Si 2.69, N 2.78, Si 2.79, N 2.89, N 2.96", "next_site_eV": 3.16, "neighbours_there_Å": "N 2.47, N 2.62, N 2.63, N 2.72, N 2.75, N 2.90, N 3.12, N 3.22", "guest_moves_Å": 4.0, "film's_largest_move_Å": 0.6, "lesser_sites_passed": 1}], "film's_bonds_changed_at_the_end": {"broken": {"Si–N": 5}, "made": {"Si–N": 7, "Si–Si": 1}}, "lasting_change_in_the_film_eV": 1.78}}, "cell 2": {"search": "9 paths that a learned potential proposed, 1318 pulls (78 of them drawing together atoms of the film that had lost a bond) and 61 bands met 213 sites and 46 converged saddles, in 36,790 force calls, of which the last 4,328 gained little or nothing.", "barrier_eV": {"r²SCAN+rVV10": 8.04, "PBEsol": 6.93, "HSE06": 8.36, "DD-PBE0": 8.34}, "r²SCAN": {"lowest_site": {"film's_bonds_changed": {"broken": {"Si–N": 14}, "made": {"Si–N": 12, "Si–Si": 1}}, "neighbours_Å": "N 2.49, N 2.55, N 2.76, N 2.80, N 2.92, N 2.95, N 3.08, N 3.17, N 3.26", "cell's_moment_μB": 0, "film's_strain_energy_eV": 7.58, "atoms_within_3.6_Å_of_the_guest_xyz": "N -0.34 1.56 1.91; N 1.32 -1.51 1.57; N -1.35 -2.33 -0.58; N 1.70 0.50 -2.17; N -1.26 -0.31 -2.61; N -1.66 -1.60 1.84; N -0.26 2.90 -1.00; Si -0.03 -2.23 2.15; N 2.71 1.63 0.21; Si 0.28 0.45 -3.17; N -2.69 1.81 0.37; Si -1.42 -2.14 -2.19; Si -1.99 1.89 1.96; Si -1.98 2.77 -0.90; Si -2.46 -2.47 0.60; Si 2.62 1.83 -1.56"}, "highest_top": {"distance_from_the_lowest_site_Å": 6.6, "film's_bonds_changed_since_then": {"broken": {"Si–N": 14, "Si–Si": 1}, "made": {"Si–N": 15, "Si–Si": 1}}, "neighbours_Å": "N 2.28, N 2.50, N 2.68, N 2.68, N 2.92, N 2.97, N 3.18", "cell's_moment_μB": 0, "film's_strain_energy_eV": 12.08, "atoms_within_3.6_Å_of_the_guest_xyz": "N 0.22 -2.26 0.19; N 1.66 1.88 0.10; N -0.73 2.08 -1.52; N -1.01 2.18 1.18; Si 0.08 2.90 -0.18; N -2.45 -0.69 1.43; Si -0.89 -2.59 -1.05; N -2.30 -1.41 -1.25; Si -2.25 1.05 1.70; Si 3.01 0.71 -0.02; N 0.76 0.33 -3.07; Si 1.76 -2.86 0.11; N 2.89 0.24 1.73; N -0.15 -2.24 -2.53; N 3.07 -0.31 -1.43; N -3.24 1.14 -0.06; Si -3.39 -0.73 -0.09; Si 0.34 1.97 -2.93"}, "hops": [{"top_eV": 3.65, "top_is": "the highest point of a pull or a band, as no saddle converged", "neighbours_at_the_top_Å": "N 2.27, N 2.37, N 2.42, N 3.06, N 3.42", "next_site_eV": 0.57, "neighbours_there_Å": "N 2.44, N 2.48, N 2.74, N 2.92, N 2.92, N 2.98, N 3.03, N 3.19", "guest_moves_Å": 0.3, "film's_largest_move_Å": 1.7, "lesser_sites_passed": 2}, {"top_eV": 4.12, "top_is": "the highest point of a pull or a band, as no saddle converged", "neighbours_at_the_top_Å": "N 2.35, N 2.35, N 2.62, N 3.14, N 3.15, N 3.23, N 3.42", "next_site_eV": 0.18, "neighbours_there_Å": "N 2.51, N 2.56, N 2.63, N 2.87, N 2.98, N 3.06, N 3.19, N 3.29", "guest_moves_Å": 1.5, "film's_largest_move_Å": 1.5, "lesser_sites_passed": 8}, {"top_eV": 6.02, "neighbours_at_the_top_Å": "N 2.27, N 2.53, N 2.59, N 2.74, N 2.80, N 2.90, Si 2.95, N 3.05", "next_site_eV": 3.38, "neighbours_there_Å": "N 2.51, N 2.52, N 2.59, N 2.60, N 2.66, N 2.69, Si 2.79, N 2.83, N 2.85", "guest_moves_Å": 2.9, "film's_largest_move_Å": 2.9, "lesser_sites_passed": 3}, {"top_eV": 8.18, "neighbours_at_the_top_Å": "N 2.43, N 2.45, N 2.49, N 2.73, N 2.85, N 3.04, N 3.09, N 3.24", "next_site_eV": 6.02, "neighbours_there_Å": "N 2.42, N 2.65, N 2.66, N 2.67, N 2.68, Si 2.88, N 2.94, N 2.97", "guest_moves_Å": 4.4, "film's_largest_move_Å": 2.1, "lesser_sites_passed": 2}, {"neighbours_at_the_top_Å": "N 2.28, N 2.50, N 2.68, N 2.68, N 2.92, N 2.97, N 3.18", "next_site_eV": 3.16, "neighbours_there_Å": "N 2.45, N 2.54, N 2.65, N 2.65, N 2.68, N 2.72, N 2.85, N 2.98, N 3.04", "guest_moves_Å": 5.4, "film's_largest_move_Å": 2.1, "lesser_sites_passed": 7}, {"top_eV": 7.11, "neighbours_at_the_top_Å": "N 2.28, N 2.38, N 2.61, N 2.63, N 3.00, N 3.17, N 3.20, Si 3.32", "next_site_eV": 6.66, "neighbours_there_Å": "N 2.37, N 2.44, N 2.50, N 2.73, N 2.91, N 2.94, N 3.11", "guest_moves_Å": 2.6, "film's_largest_move_Å": 1.3}], "film's_bonds_changed_at_the_end": {"broken": {"Si–N": 14, "Si–Si": 1}, "made": {"Si–N": 13, "Si–Si": 1}}, "lasting_change_in_the_film_eV": -6.83}}, "cell 3": {"search": "7 paths that a learned potential proposed, 829 pulls (233 of them drawing together atoms of the film that had lost a bond) and 17 bands met 153 sites and 55 converged saddles, in 25,041 force calls, of which the last 7,275 gained little or nothing.", "barrier_eV": {"r²SCAN": 9.29, "r²SCAN+rVV10": 9.35, "PBEsol": 8.79, "HSE06": 9.07, "DD-PBE0": 9.1}, "r²SCAN": {"lowest_site": {"film's_bonds_changed": {"broken": {"Si–N": 1}, "made": {"Si–Si": 1}}, "neighbours_Å": "N 2.60, N 2.64, N 2.74, N 2.83, N 2.85, N 2.85, N 3.00, N 3.10, Si 3.15, N 3.23, N 3.40", "guest's_Bader_charge_e": 1.49, "cell's_moment_μB": 0, "film's_strain_energy_eV": 4.61, "atoms_within_3.6_Å_of_the_guest_xyz": "N -0.78 -0.82 -2.34; N 1.35 -1.82 1.36; N -0.89 -0.60 2.52; N 1.64 1.08 -2.03; N -2.37 -1.58 -0.17; N -1.22 1.50 -2.10; N 0.65 2.92 0.26; Si 0.21 0.66 -2.95; N 2.98 0.86 0.16; Si 0.06 0.92 2.99; Si 0.06 -2.05 2.36; Si 2.09 2.17 0.93; N 1.69 1.34 2.41; Si -2.17 0.13 -2.61; N -3.15 0.54 1.17; N -1.00 2.15 2.48; Si 3.14 0.44 -1.50; Si -0.82 3.22 1.15; N 1.32 -2.57 -2.03; Si -0.26 -2.43 -2.55"}, "highest_top": {"distance_from_the_lowest_site_Å": 6.4, "film's_bonds_changed_since_then": {"broken": {"Si–N": 6, "Si–Si": 1}, "made": {"Si–N": 3, "Si–Si": 1}}, "neighbours_Å": "N 2.38, N 2.40, N 2.53, N 2.64, N 2.67, N 2.70, N 3.17", "cell's_moment_μB": 0, "lowest_empty_level": {"over_the_film's_valence_edge_eV": 2.61, "share_on_the_guest": 0.02}, "film's_strain_energy_eV": 11.07, "atoms_within_3.6_Å_of_the_guest_xyz": "N 1.25 1.78 0.98; N -2.36 -0.26 -0.38; N 0.05 1.49 -2.05; N 1.08 -0.70 2.30; N 2.15 -1.55 -0.30; N -0.47 -2.17 -1.53; Si 0.93 1.06 2.43; Si -2.03 -1.86 -0.65; Si 2.51 -1.14 1.40; Si -0.78 2.71 -1.31; N -1.88 2.55 -0.01; Si 1.02 -2.91 -0.76; Si -0.49 -1.21 -2.98; Si -3.01 1.22 -0.19; N -0.80 1.22 3.05; N -2.00 -2.66 0.85; Si 1.69 3.09 0.00"}, "hops": [{"top_eV": 2.2, "neighbours_at_the_top_Å": "N 2.58, N 2.64, N 2.71, N 2.83, N 2.87, N 2.95, N 3.12, Si 3.12, N 3.18, N 3.33, Si 3.74", "next_site_eV": 0.99, "neighbours_there_Å": "N 2.54, N 2.68, N 2.68, N 2.82, N 2.89, N 2.92, Si 3.13, N 3.17, N 3.19, N 3.26, Si 3.58", "guest_moves_Å": 0.2, "film's_largest_move_Å": 1.5}, {"top_eV": 2.85, "neighbours_at_the_top_Å": "N 2.59, N 2.67, N 2.68, N 2.80, N 2.91, N 2.91, N 3.18, N 3.19, N 3.23", "next_site_eV": 0.23, "neighbours_there_Å": "N 2.57, N 2.59, N 2.66, N 2.76, N 2.92, N 3.04, Si 3.13, N 3.15, N 3.16, N 3.38, N 3.41", "guest_moves_Å": 0.2, "film's_largest_move_Å": 1.1, "lesser_sites_passed": 2}, {"top_eV": 6.32, "neighbours_at_the_top_Å": "N 2.40, N 2.45, N 2.54, N 2.60, Si 2.67, N 2.96, N 3.08", "next_site_eV": 1.64, "neighbours_there_Å": "N 2.40, N 2.65, N 2.73, N 2.77, N 3.03, N 3.07, N 3.08, N 3.14, N 3.16, Si 3.24", "guest_moves_Å": 6.2, "film's_largest_move_Å": 1.4, "lesser_sites_passed": 2}, {"top_eV": 9.29, "neighbours_at_the_top_Å": "N 2.38, N 2.40, N 2.53, N 2.64, N 2.67, N 2.70, N 3.17", "next_site_eV": 3.94, "neighbours_there_Å": "N 2.51, N 2.59, N 2.61, N 2.64, N 2.76, N 2.77, N 2.85, N 3.13, N 3.13, N 3.40", "guest_moves_Å": 6.6, "film's_largest_move_Å": 1.6, "lesser_sites_passed": 6}, {"top_eV": 8.12, "neighbours_at_the_top_Å": "N 2.44, N 2.50, N 2.55, N 2.57, Si 2.69, N 2.79, N 2.81, N 3.00, N 3.16", "next_site_eV": 7.09, "neighbours_there_Å": "N 2.48, N 2.48, N 2.68, N 2.83, N 2.83, N 2.87, Si 2.87, N 2.95, N 3.02, N 3.06, Si 3.11, N 3.12, N 3.22", "guest_moves_Å": 4.9, "film's_largest_move_Å": 1.4, "lesser_sites_passed": 4}, {"top_eV": 8.1, "neighbours_at_the_top_Å": "N 2.40, N 2.54, N 2.72, Si 2.81, N 2.85, N 2.86, N 2.89, N 2.90, N 2.92, N 2.93, N 2.97, Si 3.01, Si 3.05, Si 3.08, N 3.13", "next_site_eV": 7.76, "neighbours_there_Å": "N 2.37, N 2.59, N 2.63, N 2.77, Si 2.78, N 2.83, N 2.87, Si 2.87, N 2.91, N 2.94, N 2.99, N 3.00, Si 3.03, Si 3.05, N 3.07", "guest_moves_Å": 0.5, "film's_largest_move_Å": 1.3}], "film's_bonds_changed_at_the_end": {"broken": {"Si–N": 5, "Si–Si": 1}, "made": {"Si–N": 5, "Si–Si": 2}}, "lasting_change_in_the_film_eV": 3.41}}, "cell 4": {"search": "7 paths that a learned potential proposed, 291 pulls (98 of them drawing together atoms of the film that had lost a bond) and 14 bands met 119 sites and 52 converged saddles, in 14,233 force calls, of which the last 7,363 gained little or nothing.", "barrier_eV": {"r²SCAN": 7.59, "r²SCAN+rVV10": 7.65, "PBEsol": 7.25, "HSE06": 7.35, "DD-PBE0": 7.37}, "r²SCAN": {"lowest_site": {"film's_bonds_changed": {"broken": {"Si–N": 4}, "made": {"Si–N": 5, "Si–Si": 1}}, "neighbours_Å": "N 2.48, N 2.74, N 2.83, N 2.87, N 2.93, N 3.03, N 3.08, N 3.20, N 3.34, N 3.38", "guest's_Bader_charge_e": 1.5, "cell's_moment_μB": 0, "film's_strain_energy_eV": 3.74, "atoms_within_3.6_Å_of_the_guest_xyz": "N 1.18 -0.83 2.02; N 1.21 1.76 -1.71; N -2.62 0.86 0.61; N -0.39 2.21 1.78; N -0.09 -2.38 -1.71; N -2.15 -2.13 -0.06; N 2.25 -2.08 -0.25; Si 1.59 -2.29 1.32; Si -1.81 2.41 0.75; N -1.22 2.85 -0.79; Si -0.79 -3.17 -0.35; N -2.12 -0.84 -2.43; Si -0.31 2.45 -2.25; Si 1.58 -2.31 -1.85; N 2.76 1.89 0.55; N 0.13 -3.29 1.09; Si 2.29 0.64 -2.59; N 1.73 -0.98 -2.90; Si 1.96 2.96 -0.57"}, "highest_top": {"distance_from_the_lowest_site_Å": 6.8, "film's_bonds_changed_since_then": {"broken": {"Si–N": 10}, "made": {"Si–N": 7}}, "neighbours_Å": "N 2.39, N 2.48, N 2.60, N 2.64, N 2.81, N 2.85, Si 2.87, N 2.91", "guest's_Bader_charge_e": 1.42, "cell's_moment_μB": 0, "film's_strain_energy_eV": 9.41, "atoms_within_3.6_Å_of_the_guest_xyz": "N 0.06 -2.09 1.15; N -0.32 0.00 -2.46; N -0.73 0.19 2.49; N 0.59 2.31 1.13; N -1.04 2.34 -1.16; Si 0.02 1.67 -2.27; N 1.66 -1.91 -1.32; Si 0.69 1.30 2.46; N 1.66 1.61 -1.76; Si 1.02 -2.80 0.06; Si -0.43 -1.55 2.66; Si 0.83 -1.27 -2.77; N 2.23 0.45 2.25; Si -0.75 3.10 0.43; N -1.95 2.61 1.52; Si -2.00 1.32 2.68"}, "hops": [{"top_eV": 3.48, "neighbours_at_the_top_Å": "N 2.42, N 2.45, N 2.50, N 2.73, N 2.77, N 2.92", "next_site_eV": 0.12, "neighbours_there_Å": "N 2.72, N 2.80, N 2.99, N 3.06, N 3.06, N 3.08, N 3.09, N 3.11, N 3.13, N 3.13, N 3.24, Si 3.24, N 3.29, N 3.34", "guest_moves_Å": 4.5, "film's_largest_move_Å": 0.3}, {"top_eV": 0.89, "neighbours_at_the_top_Å": "N 2.72, N 2.80, N 3.02, N 3.04, N 3.04, N 3.05, N 3.07, N 3.07, N 3.08, Si 3.22, N 3.24, N 3.28, N 3.29, N 3.35", "next_site_eV": 0.53, "neighbours_there_Å": "N 2.72, N 2.79, N 3.02, N 3.04, N 3.05, N 3.07, N 3.08, N 3.08, N 3.09, Si 3.21, N 3.22, N 3.22, N 3.22, N 3.29", "guest_moves_Å": 0.0, "film's_largest_move_Å": 1.3}, {"top_eV": 3.37, "neighbours_at_the_top_Å": "N 2.69, N 2.92, N 2.98, N 3.00, N 3.04, N 3.05, N 3.05, N 3.08, Si 3.17, N 3.17, N 3.23, N 3.27, N 3.34", "next_site_eV": 2.03, "neighbours_there_Å": "N 2.73, N 2.90, N 2.93, N 2.99, N 3.02, N 3.08, N 3.10, N 3.10, N 3.10, N 3.17, N 3.21, Si 3.22, N 3.25", "guest_moves_Å": 0.1, "film's_largest_move_Å": 1.4, "lesser_sites_passed": 2}, {"top_eV": 7.59, "neighbours_at_the_top_Å": "N 2.39, N 2.48, N 2.60, N 2.64, N 2.81, N 2.85, Si 2.87, N 2.91", "next_site_eV": 2.61, "neighbours_there_Å": "N 2.46, N 2.72, N 2.75, N 2.84, N 2.95, N 3.08, N 3.19, N 3.34, N 3.45", "guest_moves_Å": 6.6, "film's_largest_move_Å": 0.7, "lesser_sites_passed": 1}], "film's_bonds_changed_at_the_end": {"broken": {"Si–N": 7}, "made": {"Si–N": 6}}, "lasting_change_in_the_film_eV": 1.34}}}, "doubts": ["Some of these results are doubtful; see the notes after them."], "notes_on_the_results": {"doubts": ["At the lowest site in cell 1, the guest binds to or undoes a flaw of the cell's own (N with 2 bonds, N with 4 bonds), which may hold some of the charge, and may be rarer in a real film.", "In cell 1 the guest leaves the film damaged, so a lower way probably exists, which may be a collective one.", "At the lowest site in cell 2, the guest binds to or undoes a flaw of the cell's own (N with 2 bonds, N with 4 bonds, Si with 5 bonds), which may hold some of the charge, and may be rarer in a real film.", "In the single step over the highest top in cell 2, one of the film's atoms moves 1.6 Å, and the guest only 0.2 Å. That may be what frees the guest, or a lower chain may avoid it.", "At the lowest site in cell 3, the guest binds to or undoes a flaw of the cell's own (N with 2 bonds, N with 4 bonds), which may hold some of the charge, and may be rarer in a real film.", "In cell 3 the guest leaves the film damaged, so a lower way probably exists, which may be a collective one.", "At the lowest site in cell 4, the guest binds to or undoes a flaw of the cell's own (N with 2 bonds, N with 4 bonds, Si with 5 bonds), which may hold some of the charge, and may be rarer in a real film."]}, "run_times": ["further relaxations at one charge, in r²SCAN at the searches' cutoff, in our DFT code, 4 runs (113 atoms): 521 to 910 s each on 8 vCPUs (AMD EPYC).", "a stretch of the search for hops, in r²SCAN at the searches' cutoff, in our DFT code, 10 runs (113 atoms): 202 to 7,352 s each on 8 vCPUs (AMD EPYC).", "searches for saddles and their ends with a learned potential, and not DFT, 8 runs (113 atoms): 196 to 478 s each on one shared H100.", "saddles from proposed paths, in r²SCAN at the searches' cutoff, in our DFT code, 4 runs (113 atoms): 4,165 to 8,213 s each on 8 vCPUs (AMD EPYC).", "a stretch of the search for hops, in r²SCAN at the searches' cutoff, in our DFT code, 14 runs (113 atoms): 735 to 7,711 s each on 16 vCPUs (AMD EPYC, AMD EPYC 9755, Intel Xeon, Intel Xeon Platinum 8488C).", "bands that could complete a lower chain, in r²SCAN at the searches' cutoff, in our DFT code, 3 runs (113 atoms): 20 to 41 s each on one H100.", "single points in r²SCAN, with the search for lower states, in our DFT code, 16 runs (112 to 113 atoms): 60 to 1,645 s each on 8 vCPUs (AMD EPYC, AMD EPYC 9755, Intel Xeon, Intel Xeon 6975P-C).", "single points in r²SCAN, then r²SCAN+rVV10, then PBEsol, with the search for lower states, in our DFT code, 9 runs (113 atoms): 61 to 209 s each on 8 vCPUs (AMD EPYC, AMD EPYC 9755, Intel Xeon).", "single points in HSE06, then DD-PBE0, with the search for lower states, in our DFT code, 4 runs (113 atoms): 88 to 256 s each on 16 vCPUs (AMD EPYC, Intel Xeon).", "single points in HSE06, then DD-PBE0, with the search for lower states, in our DFT code, 5 runs (113 atoms): 13 to 22 s each on one H100.", "relaxations of the film with the guest taken out, in r²SCAN at the searches' cutoff, in our DFT code, 4 runs (112 atoms): 194 to 379 s each on 4 vCPUs (AMD EPYC, AMD EPYC 9755, Intel Xeon).", "a stretch of the search for hops, in r²SCAN at the searches' cutoff, in our DFT code (113 atoms): 406 s on one H100."]}